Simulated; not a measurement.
{"formula": "Ce3Tl5", "space_group": "Cmcm", "property": "magnetic ground state among collinear orders", "method": {"name": "r²SCAN", "program": "dft", "known_error": "On compounds of Ce, Yb and the actinides in our tests, it told rightly whether a magnet has a net moment or is an antiferromagnet in 29 of 41, and gave moments to 30 of 43 that have no magnetic order."}, "notes": ["The moments are spins alone, and a site's is that within a sphere whose radius is about 0.4 of its atom's shortest bond.", "A label such as Ce1 counts that element's sites, in the structure's order.", "The values with spin–orbit coupling rest on a further run, with no atom moved and the spins started along c. All the others leave it out. A small change in Ce's spin doesn't show that the coupling matters little.", "r²SCAN leaves the 4f electron of trivalent Ce at the Fermi level, which can make an insulator a metal. A partly filled 4f shell has several states in r²SCAN, and a calculation can end in one that is up to 0.1 eV per atom above the lowest.", "r²SCAN can give a metal moments that are too large, or that the real one lacks, and can choose the wrong order.", "The moment on Ce is the spin alone, without the orbital moment, which opposes the spin and is usually larger."], "caution": "Some of these results are doubtful; see the notes after them.", "values": {"magnetic_order": "antiferromagnetic", "kind_of_order_is_decided_in_this_method": false, "net_moment_μB_per_formula_unit": 0.0, "site_moments_μB": {"Ce1": [1.07, -1.07], "Ce2": [1.07, -1.07]}, "with_spin_orbit": {"sizes_of_spin_moments_μB": {"Ce": 1.05}}, "without_it_on_the_same_k_points": {"sizes_of_spin_moments_μB": {"Ce": 1.07}}, "list_of_orders": [{"order": "spins opposed in 3/4 of the Ce1–Ce2 pairs at 4.20 Å, half of the Ce2–Ce2 pairs at 4.26 Å and half at 4.32 Å", "energy_meV_per_magnetic_atom": -29}, {"order": "spins opposed in half of the Ce1–Ce2 pairs at 4.20 Å, none of the Ce2–Ce2 pairs at 4.26 Å and none at 4.32 Å", "energy_meV_per_magnetic_atom": -28}, {"order": "the ground state's order (spins opposed in half of the Ce1–Ce2 pairs at 4.20 Å, all of the Ce2–Ce2 pairs at 4.26 Å and all at 4.32 Å)", "energy_meV_per_magnetic_atom": -28}, {"order": "spins opposed in all of the Ce1–Ce2 pairs at 4.20 Å, none of the Ce2–Ce2 pairs at 4.26 Å and none at 4.32 Å", "energy_meV_per_magnetic_atom": -27}, {"order": "parallel spins", "energy_meV_per_magnetic_atom": 0}]}, "structure": {"cell": {"a": 10.436, "b": 8.433, "c": 10.64}, "sites": [["Ce", "4c", 0, 0.1224, 0.25], ["Ce", "8e", 0.2957, 0, 0], ["Tl", "4c", 0, 0.5055, 0.25], ["Tl", "8f", 0, 0.1973, 0.5464], ["Tl", "8g", 0.2159, 0.7864, 0.25]], "relaxed_in": "r²SCAN", "starting_structure": "a calculated one from the Open Quantum Materials Database"}, "ground_state": {"method": "r²SCAN", "program": "dft", "energy_above_hull_meV_per_atom": 0}, "notes_on_the_results": {"notes": ["By their coarse meshes of k-points, the list's energies can be several meV off.", "The magnetic order is undecided, since the lowest states are too close to rank with confidence. One of them has a net moment of 1.2 μB per formula unit, and the values are for another. Spins are opposed in half of the Ce1–Ce2 pairs at 4.20 Å and in all of the Ce2–Ce2 pairs at 4.26 Å.", "This is the lowest state found from 22 collinear starts. The list's distances and energies, per Ce, are from rougher runs with fewer k-points, on the structure relaxed from parallel spins. With the full k-points, and relaxed only where that promised a gain, this state lies 6.9 meV per Ce below parallel spins. Relaxing this order promised next to no gain, so its structure is the one to which the parallel start relaxed. The order that is lowest in the list has no final run to set against this one, so the pattern of the opposed spins is in doubt. The list leaves out further states, from −28 up.", "The list's differences are far larger than the final runs', so its states probably have other fillings of the orbitals, and those differences aren't couplings of the spins."]}}